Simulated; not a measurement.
{"material": "amorphous SiO₂/largely crystalline HfO₂ with an oxide layer of 50% Ba and 50% Mg, at 10.9×10¹⁴ cations/cm²", "family": "thinner and thicker dipole layers between amorphous silica and largely crystalline hafnia", "design": {"dopant": "Ba", "codopant": "Mg", "share": 50, "cations": 12}, "added_cations_1e14_per_cm2": {"Ba": 5.44, "Mg": 5.44}, "method": "Learned potentials made this structure. NEP89 quenched the two films, and PET-MAD relaxed them, and then, with every mass set to 25 u, melted the middle of the stack at 5000 K, held it at 3200 K for 4.5 ps, cooled it to 1400 K in 9 ps and then to 100 K, and relaxed it. r²SCAN at 500 eV (PAW, Γ point, dipole correction) then relaxed it for up to 12 steps, towards 0.12 eV/Å. Atoms tagged 0 stayed where the potentials put them, and those tagged 2 moved as one body. The undoped stacks' and crystalline oxides' values were calculated beforehand in the DFT code, with the same PAW files. A threshold shift is the vacuum step of a blank, which is the same stack with a layer of HfO₂, less this stack's. The blank's layer has as many cations as this one. What HSE06 adds to the blank is taken from a blank with eight. No cell was tested for whether bonds still join the silica to the hafnia.", "check_against_measurements": "At this dose the method failed its check. With La, Al and Y, mean shifts from the blank were 0.37 V off, where predicting no shift gives 0.29, though the three came out in the measured order. From the stack with no layer, which wasn't the check's zero, they were 0.20 V off. The measured values were interpolated or scaled from other doses, and the other elements and quantities are unchecked at this one. No measured shift was compared for Ba. Measured with Mg alone, in other stacks: −0.2 V (Ritzenthaler et al., ICICDT 2015) and −0.5 V (Sato et al., VLSI Symposium 2008), both at unknown doses.", "limits": "There is no silicon channel, gate metal or fixed charge, and the layer was put at the interface by hand. The potentials have no explicit long-range electrostatics. PET-MAD's energies favour large dipoles more than r²SCAN's do, so it probably exaggerates differences between layers. The slab's free faces can set its gap. The melt's height is fixed by an assumed volume for each oxide, which the added thickness mostly repeats.", "note": "This is one small glass. Its step scatters from glass to glass by 0.6 to 1.2 V, depending on the layer, so only the mean of many is a prediction. A state's shares are as the DFT code divides it among the atoms, and another division would give other shares.", "zero_of_the_shifts": "The blank only adds HfO₂ to HfO₂, which should shift nothing, yet its vacuum step lies 0.41 ± 0.05 V from that of the stack with no layer, for an unknown cause. So the zero of these shifts is unsure by about that much, and those from the blank were mostly more negative than the measured ones.", "threshold_shift_of_all_cells_V": {"mean": -1.386, "standard_error": 0.094, "cells": 127, "mean_from_the_stack_with_no_layer": -0.976}, "r2SCAN": {"vacuum_step_hafnia_less_silica_eV": 0.948, "slab_gap_eV": 2.223, "highest_filled_state_shares": {"O": 0.95, "Si": 0.0, "Hf": 0.04, "Mg": 0.0, "Ba": 0.0}, "lowest_empty_state_shares": {"O": 0.52, "Si": 0.43, "Hf": 0.0, "Mg": 0.01, "Ba": 0.04}, "threshold_shift_V": -2.091, "largest_force_left_eV_per_angstrom": 0.614, "dopants": {"Ba": {"effective_coordination_number": 5.22, "oxygen_bond_angstrom": 2.692, "share_of_its_oxygens_on_Si": 0.48, "share_of_its_oxygens_on_Hf": 0.56}, "Mg": {"effective_coordination_number": 4.32, "oxygen_bond_angstrom": 2.026, "share_of_its_oxygens_on_Si": 0.35, "share_of_its_oxygens_on_Hf": 0.7}}, "Si_O_Si_bridges": 42, "oxygens_on_one_Si": 11, "O_O_bonds": 0}, "structure_from_the_learned_potentials": {"cell_angstrom": [10.5, 10.5, 30.0], "elements": "O O O O O O Si O Si Si Si O O O O O Si Si Si O O O O O O Si Si Si O O O Si O O O O Si O O O O Si O O O O Si Si O O Si Si O O Si O O O O O Si Si Si Si O O O Si O O O Si O O Hf O O Hf O Hf O O O Hf O Hf O O O O Hf O Hf Hf Hf Hf O O O O O O Hf O O O Hf O Hf O O O O Hf O O Hf Hf O O O Hf O O Hf O Hf O O O Hf Hf O O O Hf Hf O O O O Hf O O O O O Mg O Ba Mg Mg Mg Ba Ba O O O Ba O Mg Ba O Ba Mg O O O", "tags": "101110011011010001010010011000100001011110010000100011110011111001010101211122122221221112212111211211222111121122221212211221122111221221112221111111111111111111111111", "positions_angstrom": [[7.829, 2.676, 9.647], [5.072, 6.774, 6.395], [5.892, 5.724, 9.614], [8.033, 4.433, 11.632], [0.647, 8.974, 14.012], [7.881, 7.636, 6.058], [1.552, 8.604, 6.4], [5.926, 8.296, 10.568], [4.302, 5.375, 9.638], [4.148, 9.952, 6.233], [8.216, 0.247, 11.646], [3.657, 6.588, 10.479], [2.979, 3.093, 6.302], [3.702, 2.868, 12.865], [3.766, 5.393, 8.125], [9.77, 1.144, 8.49], [4.413, 2.364, 6.534], [3.637, 5.567, 15.953], [8.202, 1.289, 8.893], [3.988, 3.992, 10.401], [1.189, 4.68, 7.884], [5.832, 3.13, 6.226], [1.521, 0.38, 12.243], [2.469, 7.542, 7.265], [9.342, 5.638, 5.337], [2.183, 7.0, 11.013], [2.047, 10.116, 10.918], [9.357, 4.074, 5.783], [6.7, 7.83, 8.249], [0.802, 9.751, 7.264], [1.138, 6.6, 9.826], [0.252, 5.694, 8.745], [4.373, 0.968, 5.685], [9.897, 6.681, 7.744], [2.63, 5.498, 5.802], [8.072, 6.852, 10.416], [3.447, 0.871, 8.687], [8.298, 1.817, 12.044], [0.778, 9.985, 9.903], [5.974, 2.757, 11.583], [2.074, 6.382, 12.528], [7.42, 2.819, 6.506], [1.883, 1.278, 8.504], [5.185, 5.082, 12.515], [0.444, 3.66, 5.695], [4.423, 2.023, 8.122], [1.805, 4.212, 6.427], [0.62, 0.262, 8.503], [6.844, 10.078, 12.339], [3.784, 10.035, 7.825], [9.432, 7.019, 6.204], [6.34, 7.835, 6.672], [4.775, 8.338, 17.31], [9.784, 4.932, 9.805], [6.672, 7.126, 9.677], [4.878, 6.087, 15.004], [8.34, 2.939, 5.097], [7.462, 1.465, 7.439], [2.38, 8.59, 11.263], [3.391, 0.357, 10.273], [4.654, 3.694, 11.898], [8.998, 5.642, 11.041], [5.826, 8.912, 11.999], [3.541, 6.37, 6.85], [8.438, 3.956, 7.181], [7.932, 0.121, 10.025], [2.795, 9.296, 5.528], [7.507, 2.973, 11.194], [5.598, 9.187, 6.108], [9.476, 10.026, 12.291], [0.24, 7.899, 5.661], [0.305, 10.361, 13.301], [7.735, 3.052, 22.884], [6.471, 3.449, 18.835], [2.407, 6.354, 20.8], [7.768, 4.652, 16.335], [7.734, 10.053, 22.885], [3.896, 1.299, 23.382], [10.294, 8.036, 17.461], [1.231, 6.548, 24.477], [7.778, 1.301, 24.842], [10.263, 6.55, 23.083], [10.262, 3.049, 23.085], [7.642, 3.166, 20.708], [2.525, 4.798, 24.853], [1.231, 3.048, 24.477], [0.571, 9.807, 20.161], [8.723, 6.549, 19.091], [6.446, 1.512, 20.565], [7.778, 4.8, 24.84], [6.485, 3.047, 24.471], [3.382, 8.328, 21.203], [9.148, 4.799, 23.369], [2.718, 3.019, 20.809], [5.006, 4.887, 19.353], [7.308, 10.145, 20.698], [0.085, 1.298, 24.898], [1.462, 4.496, 20.284], [4.529, 5.072, 17.243], [5.339, 1.297, 24.903], [3.947, 3.051, 19.226], [3.261, 9.768, 19.018], [1.231, 10.047, 24.478], [0.084, 4.799, 24.899], [2.485, 6.552, 22.896], [0.067, 5.104, 17.682], [8.892, 6.2, 16.948], [8.932, 4.857, 21.238], [5.495, 1.518, 18.481], [10.261, 10.048, 23.086], [6.931, 1.584, 17.048], [1.432, 1.666, 20.05], [5.009, 10.048, 23.09], [6.485, 6.547, 24.471], [2.526, 1.301, 24.854], [5.338, 8.297, 24.902], [4.796, 8.366, 19.265], [9.148, 1.298, 23.37], [9.097, 2.982, 19.225], [2.483, 3.053, 22.894], [7.736, 6.552, 22.884], [7.446, 6.607, 20.708], [3.618, 6.522, 19.285], [2.526, 8.3, 24.851], [3.898, 8.298, 23.38], [8.894, 1.276, 21.251], [9.93, 8.294, 19.44], [5.338, 4.798, 24.902], [7.777, 8.3, 24.839], [5.942, 10.116, 19.089], [2.447, 10.187, 20.728], [10.071, 1.104, 19.475], [0.084, 8.297, 24.899], [5.009, 3.048, 23.09], [6.389, 4.857, 20.911], [6.485, 10.047, 24.472], [9.149, 8.298, 23.369], [0.709, 6.97, 20.109], [3.656, 1.221, 21.319], [6.272, 8.326, 20.852], [5.01, 6.547, 23.088], [3.896, 4.798, 23.381], [2.483, 10.054, 22.895], [3.807, 4.795, 21.259], [4.974, 8.262, 13.097], [7.55, 7.463, 16.157], [9.734, 6.196, 12.324], [10.184, 5.042, 19.656], [10.076, 6.315, 15.264], [5.249, 2.854, 15.271], [7.97, 3.163, 17.578], [0.411, 7.07, 13.657], [0.95, 6.565, 16.74], [8.729, 10.057, 16.36], [1.325, 3.25, 13.352], [2.843, 4.263, 15.37], [8.811, 8.26, 21.208], [4.122, 1.454, 16.99], [2.831, 9.579, 16.505], [8.661, 10.031, 19.149], [5.837, 6.824, 16.865], [1.79, 2.976, 17.48], [6.149, 6.585, 18.943], [7.429, 5.915, 14.024], [4.046, 6.482, 13.238], [10.481, 1.076, 17.566], [2.64, 6.831, 16.052], [0.066, 1.114, 14.252]]}, "structure_after_r2SCAN": {"cell_angstrom": [10.5, 10.5, 30.0], "elements": "O O O O O O Si O Si Si Si O O O O O Si Si Si O O O O O O Si Si Si O O O Si O O O O Si O O O O Si O O O O Si Si O O Si Si O O Si O O O O O Si Si Si Si O O O Si O O O Si O O Hf O O Hf O Hf O O O Hf O Hf O O O O Hf O Hf Hf Hf Hf O O O O O O Hf O O O Hf O Hf O O O O Hf O O Hf Hf O O O Hf O O Hf O Hf O O O Hf Hf O O O Hf Hf O O O O Hf O O O O O Mg O Ba Mg Mg Mg Ba Ba O O O Ba O Mg Ba O Ba Mg O O O", "tags": "101110011011010001010010011000100001011110010000100011110011111001010101211122122221221112212111211211222111121122221212211221122111221221112221111111111111111111111111", "positions_angstrom": [[7.8, 2.667, 9.626], [5.072, 6.774, 6.395], [5.881, 5.688, 9.593], [7.944, 4.403, 11.566], [0.523, 8.862, 13.917], [7.881, 7.636, 6.058], [1.552, 8.604, 6.4], [5.94, 8.218, 10.586], [4.29, 5.337, 9.645], [4.148, 9.952, 6.233], [8.147, 0.225, 11.623], [3.624, 6.531, 10.484], [2.979, 3.093, 6.302], [3.505, 2.761, 12.724], [3.766, 5.393, 8.125], [9.77, 1.144, 8.49], [4.413, 2.364, 6.534], [2.576, 5.48, 15.704], [8.202, 1.289, 8.893], [3.931, 3.919, 10.306], [1.189, 4.68, 7.884], [5.832, 3.13, 6.226], [1.495, 0.288, 12.223], [2.469, 7.542, 7.265], [9.342, 5.638, 5.337], [2.129, 6.979, 10.981], [2.053, 10.072, 10.899], [9.357, 4.074, 5.783], [6.7, 7.83, 8.249], [0.802, 9.751, 7.264], [1.129, 6.661, 9.738], [0.252, 5.694, 8.745], [4.373, 0.968, 5.685], [9.897, 6.681, 7.744], [2.63, 5.498, 5.802], [8.091, 6.797, 10.371], [3.447, 0.871, 8.687], [8.21, 1.799, 12.02], [0.786, 9.957, 9.875], [5.874, 2.697, 11.506], [1.939, 6.322, 12.43], [7.42, 2.819, 6.506], [1.883, 1.278, 8.504], [5.001, 4.971, 12.478], [0.444, 3.66, 5.695], [4.423, 2.023, 8.122], [1.805, 4.212, 6.427], [0.62, 0.262, 8.503], [6.795, 10.028, 12.315], [3.784, 10.035, 7.825], [9.432, 7.019, 6.204], [6.34, 7.835, 6.672], [3.758, 8.253, 17.111], [9.826, 4.913, 9.83], [6.679, 7.082, 9.668], [3.936, 5.96, 14.927], [8.34, 2.939, 5.097], [7.462, 1.465, 7.439], [2.445, 8.558, 11.199], [3.377, 0.356, 10.256], [4.516, 3.581, 11.836], [8.98, 5.593, 11.068], [5.826, 8.811, 12.026], [3.541, 6.37, 6.85], [8.438, 3.956, 7.181], [7.89, 0.108, 9.99], [2.795, 9.296, 5.528], [7.406, 2.946, 11.167], [5.598, 9.187, 6.108], [9.436, 10.026, 12.211], [0.24, 7.899, 5.661], [0.242, 10.277, 13.259], [6.395, 2.968, 22.764], [5.251, 3.383, 18.654], [1.182, 6.275, 20.699], [7.006, 4.401, 16.22], [6.395, 9.97, 22.764], [2.556, 1.215, 23.261], [9.176, 7.998, 17.464], [-0.109, 6.464, 24.356], [6.439, 1.217, 24.721], [8.923, 6.466, 22.962], [8.922, 2.966, 22.964], [6.342, 3.126, 20.603], [1.186, 4.714, 24.732], [-0.108, 2.964, 24.356], [-0.691, 9.832, 20.061], [7.539, 6.449, 18.986], [5.154, 1.458, 20.449], [6.438, 4.716, 24.719], [5.146, 2.963, 24.35], [2.146, 8.238, 21.086], [7.809, 4.715, 23.248], [1.414, 2.942, 20.648], [3.741, 4.798, 19.217], [6.012, 10.073, 20.596], [-1.255, 1.214, 24.777], [0.142, 4.466, 20.442], [3.295, 4.992, 17.092], [3.999, 1.213, 24.782], [2.676, 2.993, 19.067], [1.972, 9.553, 18.832], [-0.108, 9.963, 24.357], [-1.256, 4.715, 24.778], [1.145, 6.468, 22.775], [-0.839, 5.073, 17.744], [7.978, 6.031, 16.94], [7.602, 4.836, 21.151], [4.245, 1.499, 18.393], [8.921, 9.964, 22.965], [5.71, 1.451, 16.986], [0.175, 1.7, 19.643], [3.67, 9.964, 22.969], [5.145, 6.463, 24.35], [1.186, 1.218, 24.733], [3.998, 8.213, 24.782], [3.593, 8.247, 19.084], [7.809, 1.215, 23.249], [7.893, 3.037, 19.259], [1.144, 2.969, 22.773], [6.396, 6.468, 22.763], [6.198, 6.508, 20.59], [2.324, 6.448, 19.085], [1.186, 8.216, 24.73], [2.558, 8.214, 23.259], [7.599, 1.194, 21.108], [8.711, 8.251, 19.418], [3.998, 4.714, 24.781], [6.438, 8.216, 24.718], [4.65, 10.065, 18.97], [1.215, 10.034, 20.575], [8.774, 1.103, 19.373], [-1.256, 8.213, 24.778], [3.67, 2.964, 22.969], [5.095, 4.78, 20.778], [5.146, 9.963, 24.351], [7.809, 8.214, 23.248], [-0.494, 6.962, 20.056], [2.299, 1.125, 21.164], [5.0, 8.24, 20.687], [3.67, 6.463, 22.967], [2.556, 4.714, 23.26], [1.144, 9.97, 22.774], [2.558, 4.701, 21.097], [5.056, 8.063, 13.124], [6.571, 7.204, 16.081], [9.68, 6.084, 12.383], [8.946, 4.93, 19.665], [9.24, 6.304, 15.315], [4.407, 2.993, 15.331], [7.048, 2.848, 17.467], [0.183, 6.908, 13.996], [0.07, 6.634, 16.99], [7.081, 9.785, 16.532], [1.023, 3.158, 12.942], [1.873, 4.166, 15.045], [7.516, 8.18, 21.102], [2.952, 1.425, 16.836], [1.902, 9.643, 16.272], [7.388, 9.945, 19.075], [4.799, 6.689, 16.727], [0.534, 2.788, 17.109], [4.921, 6.477, 18.812], [7.116, 5.824, 13.944], [3.833, 6.405, 13.094], [8.734, 1.304, 17.418], [1.478, 6.692, 15.634], [0.104, 1.044, 14.208]]}, "run_times": ["melt and quench of 2 cells with the learned potential PET-MAD, 64 runs (168 atoms): 2,081 to 5,093 s each on 4 vCPUs (AMD EPYC, Intel Xeon).", "r²SCAN relaxation, 127 runs (168 atoms): 87 to 958 s each on 16 vCPUs (AMD EPYC, Intel Xeon).", "HSE06 single point, 4 runs (168 atoms): 447 to 773 s each on 16 vCPUs (AMD EPYC, Intel Xeon)."]}